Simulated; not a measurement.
{"formula": "Ba3MnNb2O9", "space_group": "P-3m1", "property": "lattice thermal conductivity", "of": {"temperature_K": 600}, "method": {"name": "the phonons' Boltzmann equation with three-phonon, four-phonon and isotope scattering but none by spins, and wave-like tunnelling between branches, on forces from r²SCAN+U", "program": "The DFT code, phono3py 4.13 and FourPhonon 1.3, with our own scripts for the force constants", "known_error": "In our test of r²SCAN near 300 K on 7 crystals with such strongly damped phonons, it was typically a factor of 1.4 from the measured value, and mostly too low. None of those was a metal or a magnet, or held hydrogen."}, "notes": ["The conductivity is a mean over directions, for the perfect lattice as it is at 0 K, whether or not that survives to this temperature.", "The force constants were fitted to the forces in 44 randomly displaced supercells, with Born charges found by perturbation theory with PBEsol+U, on the crystal as relaxed in that, with a U of 3.9 eV on Mn.", "The strongest bonds set the cubic forces' share, which says little of a loosely held atom.", "The carriers' medians are weighted by the heat that each mode carries, and that of the free path needn't be the product of the other two. These medians follow whichever modes still carry the heat, so more scattering can raise them.", "Branches are counted from the lowest at each wavevector.", "The phonons' mesh has 567 wavevectors, and a listed mode's share of the heat is that of all its equivalent wavevectors together. The modes nearest Γ also stand for the longer waves that the mesh misses, so their shares, and those of the lowest frequencies, depend on the mesh. The four-phonon rates are sampled at random, so the lifetime and share of a mode that is scattered mostly that way can be far off.", "Tunnelling between branches is in the conductivity, and is left out of the shares of the heat and of the medians.", "The grains' walls are taken to scatter every phonon. The values by axis within one grain have the bulk crystal's tunnelling.", "An element's sites are numbered in the order in which the structure lists them.", "The heat capacity and the diffusivity too are the vibrations' alone.", "Wavevectors q are in the reciprocal axes of the conventional cell.", "The remaining notes are on the crystal's structure and ground state.", "In our tests on oxides of divalent Mn or Ni, the gap in r²SCAN with a U was mostly too narrow, by up to 1.8 eV.", "r²SCAN+U can choose the wrong magnetic order, or give one to a crystal that really has none."], "caution": "Some of these results are doubtful; see the notes after them.", "values": {"conductivity_W_per_m_K": 2.1, "conductivity_by_axis_W_per_m_K": {"a": 2.3, "b": 2.3, "c": 1.9}, "isotopically_pure_conductivity_W_per_m_K": 2.1, "conductivity_in_100_nm_grains_W_per_m_K": 1.9, "conductivity_by_axis_within_one_100_nm_grain_W_per_m_K": {"a": 2.0, "b": 2.0, "c": 1.7}, "frequency_below_which_heat_is_carried_in_100_nm_grains_cm-1": {"50%": 81, "90%": 309}, "percent_of_heat_by_the_lowest_three_branches_in_100_nm_grains": 51, "lattice_thermal_diffusivity_mm2_per_s": 0.77, "isochoric_heat_capacity_MJ_per_m3_K": 2.79, "heat_carriers": {"median_free_path_nm": 4.6, "median_speed_km_per_s": 2.7, "median_lifetime_ps": 2.0, "percent_of_heat_capacity_that_carries_half_the_heat": 1.0}, "frequency_below_which_heat_is_carried_cm-1": {"50%": 68, "90%": 295}, "percent_of_heat_by_frequency_cm-1": {"0 to 50": 37, "50 to 100": 24, "100 to 150": 11, "150 to 200": 11, "200 to 250": 4, "250 to 300": 3, "300 to 350": 4, "350 to 400": 2, "over 400": 3}, "percent_of_heat_by_branch": {"1": 15, "2": 20, "3": 23, "4": 1, "5": 1, "6": 1, "7 to 45": 40}, "modes_that_carry_the_most_heat": [{"branch": 3, "at": "q = (1/9, 0, 0)", "equivalent_wavevectors": 6, "frequency_cm-1": 45, "speed_km_per_s": 5.9, "lifetime_ps": 10, "percent_of_heat": 9.8}, {"branch": 2, "at": "q = (1/9, 0, 0)", "equivalent_wavevectors": 6, "frequency_cm-1": 25, "speed_km_per_s": 3.3, "lifetime_ps": 13, "percent_of_heat": 3.8}, {"branch": 3, "at": "q = (0, 0, 1/7)", "equivalent_wavevectors": 2, "frequency_cm-1": 42, "speed_km_per_s": 6.0, "lifetime_ps": 11, "percent_of_heat": 3.6}, {"branch": 3, "at": "q = (1/9, 0, 1/7)", "equivalent_wavevectors": 6, "frequency_cm-1": 60, "speed_km_per_s": 5.4, "lifetime_ps": 4.8, "percent_of_heat": 3.3}, {"branch": 2, "at": "q = (0, 1/9, 1/7)", "equivalent_wavevectors": 6, "frequency_cm-1": 35, "speed_km_per_s": 3.2, "lifetime_ps": 11, "percent_of_heat": 2.6}, {"branch": 1, "at": "q = (1/9, 0, 0)", "equivalent_wavevectors": 6, "frequency_cm-1": 24, "speed_km_per_s": 3.2, "lifetime_ps": 8.8, "percent_of_heat": 2.6}, {"branch": 1, "at": "q = (0, 1/9, 1/7)", "equivalent_wavevectors": 6, "frequency_cm-1": 35, "speed_km_per_s": 3.2, "lifetime_ps": 11, "percent_of_heat": 2.5}, {"branch": 3, "at": "q = (0, 1/9, 1/7)", "equivalent_wavevectors": 6, "frequency_cm-1": 57, "speed_km_per_s": 5.2, "lifetime_ps": 3.6, "percent_of_heat": 2.3}], "heat_capacity_weighted_anharmonic_linewidth_percent_of_frequency": 6.8, "cubic_forces_at_classical_thermal_displacements_percent_of_harmonic": 21, "four_phonon_percent_of_heat_carrying_phonons_scattering": 17, "tunnelling_percent_of_conductivity": 36}, "structure": {"cell": {"a": 5.831, "c": 7.169}, "sites": [["Ba", "1a", 0, 0, 0], ["Ba", "2d", "1/3", "2/3", 0.3339], ["Mn", "1b", 0, 0, 0.5], ["Nb", "2d", "1/3", "2/3", 0.8252], ["O", "3e", 0.5, 0, 0], ["O", "6i", 0.1739, 0.8261, 0.6791]], "relaxed_in": "r²SCAN+U (U = 1.7 eV on Mn)", "starting_structure": "a measured one from the Crystallography Open Database"}, "ground_state": {"method": "r²SCAN+U", "program": "dft", "energy_above_hull_meV_per_atom": 0, "magnetic_order": "antiferromagnetic"}, "notes_on_the_results": {"notes": ["The forces are those of the antiferromagnetic state that was calculated, at 0 K. Its spins then have less symmetry than the crystal, so the fit averages the force constants over their domains, and misses the harmonic forces by 0.5%. Heat that the spins carry is left out, and so is their scattering of phonons. That scattering would lower the lattice's part, above all where the spins are disordered. In our test at 300 K, MnF₂, MnO and MnTe, and NiO and Fe₂O₃ with a U, came out at 0.7 to 1.4 times their measured conductivities, but Cr₂O₃ at 3.4 times.", "The conductivity would be 15% higher without four-phonon scattering, and unchanged in the relaxation-time approximation.", "Our own correction for the longest sound waves, which phono3py's mesh samples poorly, gives 9% of the conductivity.", "Tunnelling isn't calculated again for the mean values without four-phonon scattering, with one isotope of each element and in grains, but is held at 0.77 W/(m K).", "By the fitted force constants, the lowest optical mode at Γ is 94 cm⁻¹, moving the atoms mostly along c, with 94% of its kinetic energy on Ba (61% on Ba1 and 34% on Ba2); and the lowest mode of the waves that double the cell, at A, is 59 cm⁻¹, moving the atoms mostly perpendicular to c, with 64% of its kinetic energy on Ba (37% on Ba1 and 28% on Ba2), 23% on Nb and 12% on O.", "At 600 K its phonons are strongly damped. Heat then also shifts their frequencies, which is left out, and can change the value by a third or more.", "A separate calculation of its harmonic spectrum, by frozen waves, found no imaginary mode at its own wavevectors."]}, "run_times": {"this_property": ["Drawing of randomly displaced supercells: 3 s on 4 vCPUs (Intel Xeon).", "r²SCAN+U single point, 48 runs (spin-polarised): from 17 s (90 atoms, 2 k-points) to 1.8 min (150 atoms, 6 k-points) on 16 vCPUs, summing to 35 min.", "PBEsol+U single point (30 atoms, 24 k-points, spin-polarised): 26 s on 4 vCPUs (AMD EPYC).", "PBEsol+U single point (30 atoms, 90 k-points, spin-polarised): 17 s on 16 vCPUs (AMD EPYC).", "PBEsol+U relaxation (30 atoms, 24 k-points, spin-polarised, 6 steps): 18 s on 16 vCPUs (AMD EPYC).", "PBEsol+U single point with band energies, 3 runs (30 atoms, 90 k-points, spin-polarised): from 16 s (bands at 10 k-points) to 40 s (bands at 73 k-points) on 16 vCPUs (AMD EPYC), summing to 80 s.", "PBEsol+U DFPT permittivity and Born charges with their ground state (30 atoms, 36 k-points, 144-point k-mesh for the field's response in a reduced basis, spin-polarised): 7.9 min on 16 vCPUs (AMD EPYC).", "phono3py and FourPhonon, phonon Boltzmann transport with three-phonon scattering and randomly sampled four-phonon processes, after a fit of force constants to given forces (15 atoms, 567 three-phonon q-points): 4.4 min on 16 vCPUs (AMD EPYC).", "Together these used 13 vCPU-hours."]}}